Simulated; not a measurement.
{"formula": "PtAsBr", "space_group": "P4_2/mmc", "property": "Bader charges", "method": {"name": "r²SCAN+rVV10, with Bader's analysis of the density", "program": "our DFT code", "known_error": "In our tests on over 100 crystals, our DFT code's and VASP's mean charges of an element differed by 0.01 e in the median, and by about 0.3 e at most, in perchlorates, where our DFT code's match a calculation with all the electrons."}, "notes": ["A Bader charge is not an oxidation state: in a salt it's usually smaller, and in an alloy it also counts how the atoms share the space.", "Our own script averages the atoms' charges, and gives any maximum of the density on a bond between two like atoms of a non-metal or metalloid to those atoms.", "Electrons between the atoms, as in an electride, count as an atom's unless the density has a maximum there.", "The values leave out spin–orbit coupling."], "structure": {"cell": {"a": 7.685, "c": 4.957}, "sites": [["Pt", "4j", 0.2513, 0, 0], ["As", "4l", 0.1957, 0, 0.5], ["Br", "4k", 0.2321, 0.5, 0.5]], "relaxed_in": "r²SCAN+rVV10", "starting_structure": "a calculated one, made by putting other elements into a structure from the Materials Project or the Crystallography Open Database and relaxing it with the learned potential PET-OMat"}, "values": {"mean_charges_e": {"Pt": -0.12, "As": 0.45, "Br": -0.34}, "mean_basin_volumes_Å3": {"Pt": 19.5, "As": 19.8, "Br": 33.9}}, "ground_state": {"method": "r²SCAN+rVV10", "program": "our DFT code", "energy_above_hull_meV_per_atom": 34, "magnetic_order": "none"}, "run_times": {"this_property": ["Our DFT code, r²SCAN+rVV10 single point with Bader charges (12 atoms, 300 k-points): 53 s on 4 vCPUs (Intel Xeon)."]}}